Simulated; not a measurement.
{"formula": "Cs2Ti5O11", "space_group": "C2/m", "property": "relaxed structure and formation energy", "method": {"name": "r²SCAN", "program": "dft", "known_error": "On oxides and halides in our tests, it missed measured formation enthalpies by 0.07 eV per atom and volumes by 1% on average. Its competing phases and elements may have used any of our builds. Put on one zero, their energies agreed within 0.13 meV per atom in nine of ten, but about one magnetic run in fifty ended in another state."}, "notes": ["A learned potential took the relaxation's first steps, and DFT finished it. No distortion of lower symmetry was looked for, except any that an order of spins or orbitals brings, so the crystal may be unstable against one.", "The hull is built from a list of measured and predicted phases of these elements, in the same method. Most of those were relaxed by a learned potential and then loosely by DFT, which in a few left the potential's cell as it was.", "In our tests the cohesive energies of 22 transition metals missed by 0.4 eV per atom on average, and a compound carries its elements' errors in proportion.", "A label such as Cs1 counts that element's sites, in the structure's order.", "The formation energy is relative to bcc Cs, ω-Ti (lower in r²SCAN than its usual form) and O₂ molecules.", "Our list of phases has no other structure of this formula, so none was compared.", "In a wide-gap oxide of Ti, V, Nb, Ta, Mo or W, the gap in r²SCAN is typically 0 to 15% below the measured edge of absorption, by our tests."], "values": {"formation_energy_eV_per_atom": -3.135, "energy_above_hull_meV_per_atom": 0, "cohesive_energy_eV_per_atom": 6.25, "band_gap_eV": 3.43, "gap_is_direct": false, "least_direct_gap_eV": 3.48, "density_g_per_cm3": 4.0, "volume_Å3_per_atom": 15.7, "magnetic_order": "none", "dimensions_of_bonding": 3, "is_polar": false, "nearest_neighbours_Å": {"Ti–O": 1.71, "Cs–O": 2.93}, "neighbours": {"Cs1": "8 O at 3.11 to 3.38 Å [1 more O at 3.73 Å]", "Cs2": "6 O (2 at 2.93, 2 at 3.00 and 2 at 3.09 Å) [2 more O at 3.50 to 3.59 Å]", "Ti1 and Ti5": "6 O (1 at 1.71 to 1.75, 4 at 1.97 to 2.04 and 1 at 2.29 to 2.34 Å) [TiO₆ octahedron, uneven bonds, angles 75 to 106°]", "Ti2, Ti3 and Ti4": "6 O at 1.75 to 2.25 Å [TiO₆ octahedron, uneven bonds, angles 76 to 108°]", "O1": "3 Ti (1 at 1.97 and 2 at 1.98 Å)", "O2, O3, O4 and O5": "4 Ti at 1.97 to 2.34 Å", "O6": "2 Ti at 1.75 and 2.00 Å (173° apart) and 2 Cs at 3.09 Å", "O7 and O10": "2 Ti (1 at 1.75 to 1.77 and 1 at 2.02 to 2.04 Å) (110° apart) and 2 Cs at 2.93 to 3.11 Å", "O8 and O9": "2 Ti at 1.82 to 1.91 Å (108° apart) and 2 Cs at 3.28 to 3.38 Å", "O11": "1 Ti at 1.71 Å and 4 Cs (2 at 3.00 and 2 at 3.15 Å)"}, "shortest_distances_of_other_pairs_Å": {"Ti–Ti": 3.01, "Cs–Ti": 3.67, "Cs–Cs": 3.8}, "lowest_mixture_of_other_formulas": [{"formula": "Cs2Ti4O9", "space_group": "C2/m", "share_of_atoms": 0.833, "formation_energy_eV_per_atom": -3.097, "structure_is_from": "the Materials Project"}, {"formula": "TiO2", "space_group": "I4_1/amd", "share_of_atoms": 0.167, "formation_energy_eV_per_atom": -3.326, "structure_is_from": "the Materials Project"}], "energy_above_that_mixture_meV_per_atom": 0}, "structure": {"cell": {"a": 22.633, "b": 3.804, "c": 14.943, "beta": 118.55}, "sites": [["Cs", "4i", 0.0223, 0, 0.3344], ["Cs", "4i", 0.0915, 0, 0.0265], ["Ti", "4i", 0.2478, 0, 0.8637], ["Ti", "4i", 0.2805, 0, 0.6839], ["Ti", "4i", 0.3086, 0, 0.506], ["Ti", "4i", 0.3388, 0, 0.3298], ["Ti", "4i", 0.3655, 0, 0.1443], ["O", "4i", 0.1595, 0, 0.8598], ["O", "4i", 0.1888, 0, 0.6893], ["O", "4i", 0.2167, 0, 0.5168], ["O", "4i", 0.2448, 0, 0.346], ["O", "4i", 0.2717, 0, 0.1709], ["O", "4i", 0.3074, 0, 0.9927], ["O", "4i", 0.3188, 0, 0.8184], ["O", "4i", 0.3486, 0, 0.6458], ["O", "4i", 0.3768, 0, 0.4744], ["O", "4i", 0.4044, 0, 0.2992], ["O", "4i", 0.4415, 0, 0.1464]], "relaxed_in": "r²SCAN", "before_relaxation": {"source": "a calculated one from the Materials Cloud three-dimensional crystals database, as copied in the data set Massive Atomic Diversity", "space_group": "C2/m", "cell": {"a": 22.535, "b": 3.793, "c": 14.897, "beta": 119.32}, "sites": [["Cs", "4i", 0.0218, 0, 0.3349], ["Cs", "4i", 0.0915, 0, 0.0201], ["Ti", "4i", 0.2483, 0, 0.8633], ["Ti", "4i", 0.2813, 0, 0.6851], ["Ti", "4i", 0.3086, 0, 0.507], ["Ti", "4i", 0.3388, 0, 0.3315], ["Ti", "4i", 0.3658, 0, 0.1473], ["O", "4i", 0.159, 0, 0.8574], ["O", "4i", 0.1888, 0, 0.6881], ["O", "4i", 0.2165, 0, 0.5162], ["O", "4i", 0.2441, 0, 0.3454], ["O", "4i", 0.2712, 0, 0.1713], ["O", "4i", 0.3078, 0, 0.9944], ["O", "4i", 0.3204, 0, 0.821], ["O", "4i", 0.3497, 0, 0.6479], ["O", "4i", 0.3776, 0, 0.4769], ["O", "4i", 0.4054, 0, 0.3026], ["O", "4i", 0.4427, 0, 0.1506]]}}, "notes_on_the_results": {"notes": ["Through its 6 O, Ti1 shares edges with 5 Ti, and corners with 3 Ti (Ti–O–Ti 151 to 173°). Through their 6 O, Ti2 to Ti4 each share edges with 6 Ti, and corners with 2 Ti (Ti–O–Ti 148 to 150°). Through its 6 O, Ti5 shares edges with 3 Ti, and corners with 3 Ti (Ti–O–Ti 148 to 173°). That count leaves out Cs.", "The TiO₂ in the mixture lies 14 meV per atom below its usual form, which is in space group P4_2/mnm (COD 9001681).", "No moments survive from a start with parallel spins.", "The band gap is indirect, from a point near k = (1, 0.46, 0) to the zone-boundary point k = (0, 0, 0.5). The least direct gap lies at the zone-boundary point k = (1, 0, −0.5). Here k is in the reciprocal axes of the conventional cell."]}, "run_times": {"relaxation_and_ground_state": ["The learned potential PET-MAD, first guess at the structure, which DFT may not use (36 atoms): 18 s on 4 vCPUs (AMD EPYC).", "r²SCAN single point, 2 runs (36 atoms): 15 s (24 k-points, spin-polarised) and 15 s (80 k-points) on 16 vCPUs (AMD EPYC).", "r²SCAN relaxation (36 atoms, 24 k-points, 7 steps): 20 s on 16 vCPUs (AMD EPYC).", "r²SCAN single point with band energies, 2 runs (36 atoms, 24 k-points): 21 s (bands at 40 k-points) and 27 s (bands at 76 k-points) on 16 vCPUs (AMD EPYC).", "Together these used 27 vCPU-minutes."]}}